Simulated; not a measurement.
{"formula": "Pd8Si2Sb", "space_group": "C2/m", "property": "orbital make-up of the electronic states", "method": {"name": "r²SCAN, with Löwdin's projections of the states", "program": "our DFT code", "known_error": "In our tests on 61 crystals, our DFT code and VASP agreed within 0.05 eV on a centre and 1 point on a share nine times in ten, but another choice of orbitals often changes a share by 10 to 60% of itself, and typically moves a centre by 0.1 eV, or by 0.3 for an early metal's d and 0.7 for a metal's p."}, "notes": ["Our DFT code projects the states on free atoms' orbitals, made orthogonal by Löwdin's method, and our own script averages over energy, so counts and shares are approximate.", "A shell's centre is the mean energy of the middle 80% of its filled states, over all its element's atoms, and its marks are the means around their 10% and 90% points. Its count includes its share of the bonds, so a formally empty shell has one too.", "Energies are from the Fermi level, and states are counted down to −12 eV, or −17 for Si 3p, Sb 5s and Sb 5p. A shell may have gaps between its marks, so its centre is a mean and needn't be a level. Weight in a distant band can pull a mark far out, and the centre too.", "Densities of states are of both spins, and are converged to about 5%, except beside narrow peaks and in dips. Those at the Fermi level are averaged over about 0.1 eV, so beside a steep edge they take in its tail.", "The rest of the states lies in shells that aren't named, such as most elements' outer s, or in no orbital, as between the atoms. Most metals' empty p shells aren't projected on, so their neighbours' counts and shares take in part of that weight.", "These states are calculated without spin–orbit coupling, which would split Sb 5p."], "structure": {"cell": {"a": 14.84, "b": 3.911, "c": 6.175, "beta": 110.16}, "sites": [["Pd", "4i", 0.0952, 0, 0.4736], ["Pd", "4i", 0.1769, 0, 0.9571], ["Pd", "4i", 0.2992, 0, 0.685], ["Pd", "4i", 0.4632, 0, 0.2486], ["Si", "4i", 0.312, 0, 0.3093], ["Sb", "2a", 0, 0, 0]], "relaxed_in": "r²SCAN", "starting_structure": "a calculated one from the Alexandria database"}, "values": {"filled_shells": {"Pd 4d": {"electrons_per_atom": 9.3, "centre_eV": -3.23, "lower_mark_eV": -5.4, "upper_mark_eV": -1.4}, "Si 3p": {"electrons_per_atom": 2.7, "centre_eV": -4.67, "lower_mark_eV": -6.4, "upper_mark_eV": -0.9}, "Sb 5s": {"electrons_per_atom": 1.6, "centre_eV": -10.23, "lower_mark_eV": -11.3, "upper_mark_eV": -3.2}, "Sb 5p": {"electrons_per_atom": 3.3, "centre_eV": -4.26, "lower_mark_eV": -6.3, "upper_mark_eV": -0.8}}, "states_at_the_fermi_level_per_eV_per_atom": 0.38, "mean_states_per_eV_per_atom_in_ranges_from_the_fermi_level": {"−1.5 to 0 eV": 0.68, "−0.3 to 0 eV": 0.39, "0 to 0.3 eV": 0.33, "0 to 1.5 eV": 0.29}, "shares_at_the_fermi_level_percent": {"Pd 4d": 50, "Si 3p": 19, "Sb 5p": 11, "Sb 5s": 2, "the rest": 18}, "states_at_the_fermi_level_per_eV_per_atom_of_its_element": {"Pd 4d": 0.26, "Si 3p": 0.4, "Sb 5s": 0.08, "Sb 5p": 0.47}}, "ground_state": {"method": "r²SCAN", "program": "our DFT code", "energy_above_hull_meV_per_atom": 8, "magnetic_order": "none"}, "notes_on_the_results": {"notes": ["Within 1.5 eV of the Fermi level the density of states, per eV and atom and averaged over about 0.1 eV, is highest (1.73) at −1.45 eV. Within 1.5 eV of the Fermi level it is lowest (0.25) at +0.55 eV."]}, "run_times": {"this_property": ["Our DFT code, r²SCAN single point with density of states (11 atoms, 600 k-points, 3,468-point k-mesh for the density of states): 83 s on 16 vCPUs (AMD EPYC)."]}}